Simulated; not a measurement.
{"formula": "ScNiRuGa", "space_group": "F-43m", "property": "Bader charges", "method": {"name": "r²SCAN, with Bader's analysis of the density", "program": "our DFT code", "known_error": "In our tests on over 100 crystals, our DFT code's and VASP's mean charges of an element differed by 0.01 e in the median, and by about 0.3 e at most, in perchlorates, where our DFT code's match a calculation with all the electrons."}, "notes": ["A Bader charge is not an oxidation state: in a salt it's usually smaller, and in an alloy it also counts how the atoms share the space.", "Our own script averages the atoms' charges, and gives any maximum of the density on a bond between two like atoms of a non-metal or metalloid to those atoms.", "Electrons between the atoms, as in an electride, count as an atom's unless the density has a maximum there."], "values": {"mean_charges_e": {"Sc": 1.5, "Ni": -0.56, "Ru": -1.05, "Ga": 0.12}, "mean_basin_volumes_Å3": {"Sc": 9.4, "Ni": 14.3, "Ru": 19.1, "Ga": 13.5}}, "structure": {"cell": {"a": 6.087}, "sites": [["Sc", "4a", 0, 0, 0], ["Ni", "4c", 0.25, 0.25, 0.25], ["Ru", "4d", 0.75, 0.75, 0.75], ["Ga", "4b", 0.5, 0.5, 0.5]], "relaxed_in": "r²SCAN", "starting_structure": "a calculated one from the Open Quantum Materials Database"}, "ground_state": {"method": "r²SCAN", "program": "our DFT code", "energy_above_hull_meV_per_atom": 0, "magnetic_order": "none"}, "run_times": {"this_property": ["Our DFT code, r²SCAN single point with Bader charges (4 atoms, 16×16×16 k-mesh): 17 s on 4 vCPUs (AMD EPYC)."]}}